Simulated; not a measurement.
{"series": "Crystals of M(C5H5)2(Me)Cl (C5H5 is c1cc[cH-]c1; Me is [CH3-])", "what_changes": "the metal M, or the crystal's form", "about": "These values are gathered from the members' own records, and the series may have further members that aren't given here. A pair of members is compared in the methods that have both. The methods disagree on it if two put it in opposite orders, each by more than any stated margin, and it's otherwise too close to tell if one is within that margin. Signs are counted likewise. A percentage is null where the mean size is within the margin. Agreement between methods doesn't show that they're right.", "quantities": [{"quantity": "the static energy of sublimation, in kJ/mol", "methods_and_checks": ["Plane-wave PAW DFT in VASP 6.6.1, at 520 eV, without spin–orbit coupling. rev-vdW-DF2 relaxed the crystal, with its cell and in its starting symmetry unless a mode at Γ proved clearly unstable, and the free molecule. r²SCAN-D4, r²SCAN+rVV10 and, in all but the dearest crystals, PBE0-D4 are single points on those structures. The compound is taken to stay this crystal and to evaporate whole: melting, other crystal forms, the loss of a ligand and decomposition weren't calculated, so a value doesn't show that it can be sublimed. In a check against measurements, rev-vdW-DF2 met our marks for enthalpies and temperatures, but missed our mark for changes between like compounds. They're mostly halides, carbonyls, cyclopentadienyls and β-diketonates, with no amide or alkoxide. Some vibrations, single points and gases' shapes were redone after its first scores. On 69 measured crystals the enthalpy's mean error was 13% in rev-vdW-DF2, 13% in r²SCAN-D4, 19% in r²SCAN+rVV10 and 11% in PBE0-D4, with biases of +8%, +3%, +17% and +3%. Part of that is the measurements', as two of one compound differ by 13% on average, in the 39 that have several. In rev-vdW-DF2 the change between 92 like pairs was off by 14 kJ/mol (81% of its mean size), with the right sign in 40 of the 53 changes of 10 kJ/mol or more. On 29, the kelvins at which a measured pressure is reached were off by 8%, 12%, 8% and 12%, in that order of methods, and the pressures by a mean 1.0, 1.6, 1.0 and 1.7 powers of ten. For the 16 metal-organics, hypothetical packings included, log10 of the calculated pressure over the measured one averaged +1.2, +1.9, +0.1 and +2.4, and 9 M(acac)3's entropies of sublimation were 12 to 20% too high, which r²SCAN+rVV10's high enthalpies offset. Hypothetical packings were off by 24% in 25 enthalpies and 15% in 6 temperatures, in rev-vdW-DF2. The worst temperature, ZrBr4's, was off by -44%."], "members": [{"member": "Zr(C5H5)2(Me)Cl in P2_1/c, COD 4103713", "rev-vdW-DF2": 104.4, "r²SCAN-D4": 90.2, "r²SCAN+rVV10": 107.5, "PBE0-D4": 89.0}, {"member": "Hf(C5H5)2(Me)Cl in P2_1/c, hypothetical, packed as its analogue in COD 4103713", "rev-vdW-DF2": 104.1, "r²SCAN-D4": 89.2, "r²SCAN+rVV10": 106.9, "PBE0-D4": 88.6}], "agreement": {"margin": 2.0, "all methods": {"on_each_member's_sign": {"agree": 2, "disagree": 0}, "on_each_pair's_order": {"agree": 0, "disagree": 0, "too_close_to_tell": 1}}, "r²SCAN-D4 against rev-vdW-DF2": {"on_each_member's_sign": {"agree": 2, "disagree": 0}, "on_each_pair's_order": {"agree": 0, "disagree": 0, "too_close_to_tell": 1}, "mean_difference": -14.5, "mean_absolute_difference_as_percent_of_the_mean_size": 14.0, "mean_absolute_difference_in_changes_between_members_as_percent_of_their_mean_size": null}, "r²SCAN+rVV10 against rev-vdW-DF2": {"on_each_member's_sign": {"agree": 2, "disagree": 0}, "on_each_pair's_order": {"agree": 0, "disagree": 0, "too_close_to_tell": 1}, "mean_difference": 2.95, "mean_absolute_difference_as_percent_of_the_mean_size": 2.8, "mean_absolute_difference_in_changes_between_members_as_percent_of_their_mean_size": null}, "PBE0-D4 against rev-vdW-DF2": {"on_each_member's_sign": {"agree": 2, "disagree": 0}, "on_each_pair's_order": {"agree": 0, "disagree": 0, "too_close_to_tell": 1}, "mean_difference": -15.5, "mean_absolute_difference_as_percent_of_the_mean_size": 14.8, "mean_absolute_difference_in_changes_between_members_as_percent_of_their_mean_size": null}}}]}